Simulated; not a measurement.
{"formula": "C10H10Br2HgN6O2", "space_group": "P-1", "property": "effective masses", "method": {"name": "r²SCAN+rVV10 without spin–orbit coupling or phonons, as the bare bands' conductivity masses, averaged over each edge's carriers at 300 K", "program": "The DFT code and BoltzTraP2 26.3.1"}, "notes": ["A carrier's mass is the harmonic mean over directions.", "The distance to the next band is the least at one k-point, among the states within 0.1 eV of the edge.", "Spin–orbit coupling on its heavy atoms can change the masses markedly.", "Values are capped at 50 mₑ. A heavier mass is only rough, and the interpolation's noise can make it far too light.", "Coordinates of k are in the reciprocal axes of the conventional cell.", "The remaining notes are on the crystal's structure and ground state.", "The gap in r²SCAN+rVV10 is typically 20 to 30% too narrow, by our tests."], "caution": "Some of these results are doubtful; see the notes after them.", "values": {"electron_mass_mₑ": 8.7, "electron_masses_by_direction_mₑ": {"at 7° from a": 4.5, "at 24° from b": 12, "at 19° from the normal to the ab plane": 28}, "electron_density_of_states_mass_mₑ": 8.8, "effective_density_of_conduction_states_at_300_K_per_cm3": 6.6e+20, "conduction_bottom_at": "zone-boundary point k = (0, 0.5, −0.5)", "distance_to_the_next_conduction_band_eV": 0.01, "hole_mass_mₑ": 1.0, "hole_masses_by_direction_mₑ": {"at 5° from the normal to the bc plane": 0.39, "along b": 3.0, "normal to the ab plane": "over 50"}, "hole_density_of_states_mass_mₑ": 2.1, "effective_density_of_valence_states_at_300_K_per_cm3": 7.6e+19, "valence_top_at": "zone-boundary point k = (0, 0.5, −0.5)", "distance_to_the_next_valence_band_eV": 0.42}, "structure": {"cell": {"a": 3.863, "b": 6.404, "c": 14.736, "alpha": 102.13, "beta": 93.23, "gamma": 98.31}, "sites": [["Hg", "1a", 0, 0, 0], ["C", "2i", 0.1064, 0.4814, 0.7077], ["C", "2i", 0.1039, 0.5785, 0.8016], ["C", "2i", 0.1227, 0.1423, 0.2395], ["C", "2i", 0.1258, 0.2416, 0.3331], ["C", "2i", 0.2785, 0.1362, 0.4042], ["O", "2i", 0.409, 0.9701, 0.3769], ["N", "2i", 0.0094, 0.2327, 0.1725], ["N", "2i", 0.0078, 0.4291, 0.3599], ["N", "2i", 0.2727, 0.2306, 0.4932], ["H", "2i", 0.2022, 0.3285, 0.6874], ["H", "2i", 0.1954, 0.5049, 0.8565], ["H", "2i", 0.1575, 0.3635, 0.5128], ["H", "2i", 0.2169, -0.0108, 0.2189], ["H", "2i", 0.3842, 0.1629, 0.5426], ["Br", "2i", 0.3769, 0.749, 0.0586]], "relaxed_in": "r²SCAN+rVV10", "starting_structure": "a measured one from the Crystallography Open Database"}, "ground_state": {"method": "r²SCAN+rVV10", "program": "dft", "energy_above_hull_meV_per_atom": 210, "magnetic_order": "none"}, "notes_on_the_results": {"notes": ["Holes, whose edge lies at the zone-boundary point k = (0, 0.5, −0.5): 0.39 mₑ at 5° from the normal to the bc plane, 3.05 along b and 3300 normal to the ab plane, with a harmonic mean of 1.04. Their density-of-states mass, with all bands and valleys, is 2.10 mₑ. At the edge's own wavevector, the next band lies 0.59 eV lower. Among the states within 0.1 eV of the edge, that vertical distance falls to about 0.42 eV.", "The remaining notes are on the crystal's structure and ground state.", "Its volume ends 7% smaller than in the measured structure from which it began. The calculation leaves out thermal and zero-point expansion."], "on_the_method": {"known_error": "We have no test on bands as narrow as its electrons', whose masses depend strongly on the functional, and whose real carriers often hop as small polarons, while in our tests the holes' masses of nine semiconductors were 13% off HSE06's."}}, "run_times": {"this_property": ["r²SCAN+rVV10 single point with band energies, 6 runs (31 atoms, 32 k-points): from 10 s (bands at 1 k-point) to 50 s (bands at 320 k-points) on 16 vCPUs, summing to 2.5 min.", "BoltzTraP2, band interpolation and Boltzmann transport (31 atoms, 4 bands, 567 irreducible k-points): 9 s on 4 vCPUs (AMD EPYC).", "Together these used 41 vCPU-minutes."]}}